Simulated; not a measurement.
{"formula": "Ta2O5", "space_group": "C2/c", "property": "point defect", "of": {"defect": "Ti on Ta's site"}, "method": {"name": "r²SCAN supercell at one k-point, searched from several starting structures in PBEsol, corrected for its size, and set against HSE06's band edges, with the energies of the states that are stable or nearly so from a larger supercell of 168 atoms", "program": "VASP 6.6.1, with our DFT code for the band edges and the permittivity, and pydefect 0.10.1 for the correction", "known_error": "Twenty-four acceptors' levels were 0.26 eV from measured ones on average, and mostly too deep, and localised holes were up to 0.8 eV too deep; formation energies were 0.5 eV off for Schottky and Frenkel pairs, nearly all in halides, and a like calculation of neutral oxygen vacancies was 0.8 eV off; those tests had no larger supercell, with which 21 acceptors' error fell from 0.22 to 0.16 eV."}, "notes": ["Charges from +1 to −2 were calculated, in a supercell of 70 atoms whose images lie 9.7 Å apart. There, at one mean-value k-point, away from Γ, VASP relaxed 28 defect structures with PBEsol, and then, with r²SCAN, the best at each charge that the defect held. A relaxation stops, often at its first step in the second functional, once it is predicted to gain under 4 meV more in the first or 8 meV in the second, and that gain is counted. One that runs out of steps may have up to 50 meV left. The size correction (after Kumagai and Oba) uses a static permittivity of 20 to 47 by axis.", "Where Ti has a partly filled d or f shell, its levels are less sure, since r²SCAN misplaces such a shell.", "The remaining notes are on the crystal's structure and ground state.", "In a wide-gap oxide of Ti, V, Nb, Ta, Mo or W, the gap in r²SCAN is typically 0 to 15% below the measured edge of absorption, by our tests."], "caution": "Some of these results are doubtful; see the notes after them.", "structure": {"cell": {"a": 12.82, "b": 4.867, "c": 5.534, "beta": 103.83}, "sites": [["Ta", "8f", 0.1403, 0.2463, 0.2653], ["O", "4e", 0, 0.1032, 0.25], ["O", "8f", 0.1103, 0.4452, 0.975], ["O", "8f", 0.2049, 0.0707, 0.6276]], "relaxed_in": "r²SCAN", "starting_structure": "a calculated one from the Open Quantum Materials Database"}, "values": {"host_band_gap_eV": 4.69, "stable_charges": null, "transition_levels": [{"charges": "0/-1", "above_valence_band_eV": null, "below_conduction_band_eV": null}, {"charges": "-1/-2", "above_valence_band_eV": 4.38, "below_conduction_band_eV": 0.31}], "formation_energy_with_fermi_level_at_valence_band_top_eV": {"0": null, "-1": 2.92, "-2": 7.3}, "formation_energy_with_fermi_level_in_mid_gap_eV": 0.57, "growth_for_these_energies": {"favours_the_defect": "most", "chemical_potentials_from_elements_at_0_K_eV": {"Ti": -7.78, "Ta": -8.07}, "in_equilibrium_with": ["O₂ gas at 1000 K and 1 bar", "solid TiO₂ from the Materials Project"]}, "unpaired_electrons": {"0": 1, "-1": 0, "-2": 1}}, "ground_state": {"method": "r²SCAN", "program": "our DFT code", "energy_above_hull_meV_per_atom": 0, "magnetic_order": "none"}, "notes_on_the_results": {"notes": ["Aligned by the mean electrostatic potential, HSE06's valence-band top lies 0.72 eV below r²SCAN's, and its conduction-band bottom 0.33 eV above r²SCAN's, whose gap is 3.64 eV with the supercell's settings. These values leave out spin–orbit coupling, which narrows the ground state's gap by 0.04 eV. Unless it is said below, a deep level stays put while those edges move, so its depth changes by that edge's shift.", "With r²SCAN, VASP also relaxed the states that are stable or nearly so in a larger supercell, of 168 atoms whose images lie 12.8 Å apart, and corrected them likewise. That changed their energies by +0.05 eV at +1, −0.03 eV at 0, −0.01 eV at 0 with the hole trapped, +0.03 eV at −1 and +0.10 eV at −2. The results include those changes, while the structures, the relaxation that follows a capture and any other state's energy are the first cell's. Counting from the valence-band top, the first cell alone gave (+1/−1) at 0.96 eV; (−1/−2) at 4.31 eV. Not all of that is settled.", "At a charge of −1, it has 6 O at 1.79 to 2.18 Å, where Ta had 6 O at 1.84 to 2.15 Å. At a charge of −2, with one unpaired electron and 56% of the atoms' spin on one Ti, it has 6 O at 1.84 to 2.18 Å, where Ta had 6 O at 1.84 to 2.15 Å. At a charge of +1, it has 6 O at 1.79 to 2.28 Å, where Ta had 6 O at 1.84 to 2.15 Å, and one O atom has moved 0.7 Å off its site.", "The following capture's numbers are only for information, and aren't settled, since the energy of one of its two charges isn't. At a charge of 0 the defect can capture an electron from the conduction-band bottom, which frees 3.88 eV. The atoms then move, by 3.1 amu^½ Å in mass-weighted distance, and give 1.16 eV to phonons, so the emission peaks at 2.72 eV. Of that relaxation, 0.33 eV is the correction for the cell's size, mostly for the ions' polarisation beyond it. The motion and its forces are only those within the cell. By the forces that set off that motion, the phonons' mean energy is 54 meV, and so the Huang–Rhys factor is 21. That makes the band 0.59 eV wide at half its height in the cold, and 0.67 eV at 300 K. The two states' parabolas cross 1.6 eV up, which is the classical barrier to capture without light. Any error in HSE06's gap passes into these energies. This capture is at the level (0/−1), 0.82 eV above the valence-band top and 3.88 eV below the conduction-band bottom. That isn't among the levels above, since the state at a charge of 0 misses being stable by 0.14 eV where it comes nearest. In that state the hole traps itself. 68% of its orbital is on one O, with 9% on another O nearby. The first O's bond to Ti, of 2.01 Å, lengthens by 0.18 Å, and its 2 bonds to Ta, of 2.07 to 2.10 Å, lengthen by 0.11 Å.", "At a charge of +1, but for the move of the valence-band top to HSE06's, holes are bound hardly more deeply than in the perfect crystal, if at all, and may lie on the host. So that charge isn't counted. The charge 0 misses being stable by 0.14 eV. But its hole is taken to move with the valence-band top from r²SCAN to HSE06, which adds 0.72 eV, while those at +1 aren't, in much the same structure. So it may be stable, and its energy and levels aren't settled. Whether a charge more positive than 0 is stable isn't known, since that turns on an energy that this method can't give.", "These numbers aren't settled, and are only for information. The charges that came out stable are +1, −1 and −2. With the Fermi level at the valence-band top, the formation energy came out at 1.02 eV at a charge of +1 and 2.11 eV at 0. A localised carrier's energy is from an orbital of the distorted cell without it, and moves with its band edge from r²SCAN to HSE06. Counted from the valence-band top, the runs put the level (+1/−1) at 0.95 eV.", "O₂ is taken as no richer than at 1000 K and 1 bar, and all else is at 0 K. With the Fermi level less than 1.77 eV below the conduction-band bottom its energy is below zero, so it would form until it had pushed the Fermi level back.", "The level (−1/−2) lies inside r²SCAN's own conduction band, and would leave the gap if it moved with that edge to HSE06's. This Ti has no valence electron left to give once the defect's charge is −1, so at +1 the further holes are on the host's atoms, some of which may have formed a new bond. Only the nearest neighbours are listed, so longer bonds may be left out. In such a compound of Ta, HSE06's gap may be too wide as well as too narrow, and the levels' depths err with it. The edges' error also passes into the formation energies of charged states, and of those with a shallow or localised carrier."]}, "run_times": {"this_property": ["Our DFT code, r²SCAN single point (14 atoms, 60 k-points): 4 s on 4 vCPUs (AMD EPYC).", "Our DFT code, HSE06 single point with band energies (14 atoms, 36 k-points, bands at 7 k-points): 61 s on 16 vCPUs (AMD EPYC).", "Our DFT code, r²SCAN single point with band energies (14 atoms, 120 k-points, bands at 4 k-points): 8 s on 4 vCPUs (AMD EPYC).", "Our DFT code, r²SCAN DFPT Γ-point phonons, permittivity and Born charges with their ground state (14 atoms, 60 k-points, 60-point k-mesh for the density and further k-points of its own for the field's response): 23 s on 16 vCPUs (AMD EPYC).", "pydefect, finite-size charge corrections, 40 runs: 1 to 4 s each on 4 vCPUs (AMD EPYC), summing to 90 s.", "Its runs, timed or not, include those on the perfect crystal, and any on an element, but not those behind its hull of competing phases."]}}